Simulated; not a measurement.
{"formula": "Ba2MgC6O6N6", "space_group": "R-3", "property": "point defect", "of": {"defect": "N vacancy"}, "method": {"name": "HSE06 supercell at one k-point, with the atoms held where r²SCAN left them after a search in PBEsol, and corrected for its size", "program": "VASP 6.6.1, with our DFT code for the band gap and the permittivities, and pydefect 0.10.1 for the correction", "known_error": "Seven anion vacancies' levels were 0.5 eV from measured ones on average."}, "notes": ["Charges from +3 to −1 were calculated, in a supercell of 84 atoms whose images lie 9.9 Å apart. There, at one mean-value k-point, away from Γ, VASP relaxed twelve defect structures with PBEsol, and then, with r²SCAN, the best at each charge that the defect held. A relaxation stops, often at its first step in the second functional, once it is predicted to gain under 4 meV more in the first or 8 meV in the second, and that gain is counted. One that runs out of steps may have up to 50 meV left. The size correction (after Kumagai and Oba) uses a static permittivity of 6.9 to 8.7 by axis.", "Only the nearest neighbours are listed, so longer bonds may be left out.", "The remaining notes are on the crystal's structure and ground state.", "The gap in r²SCAN is typically 20 to 30% too narrow, by our tests."], "caution": "Some of these results are doubtful; see the notes after them.", "values": {"host_band_gap_eV": 5.69, "stable_charges": [1, 0, -1], "further_charges_may_be_stable": true, "transition_levels": [{"charges": "+1/0", "above_valence_band_eV": 3.12, "below_conduction_band_eV": 2.58}, {"charges": "0/-1", "above_valence_band_eV": 4.08, "below_conduction_band_eV": 1.61}]}, "structure": {"cell": {"a": 6.986, "c": 16.975}, "sites": [["Ba", "6c", 0, 0, 0.216], ["Mg", "3a", 0, 0, 0], ["C", "18f", 0.0583, 0.2121, 0.5896], ["O", "18f", 0.0265, 0.7772, 0.0778], ["N", "18f", 0.0595, 0.219, 0.4101]], "relaxed_in": "r²SCAN", "starting_structure": "a measured one from the Crystallography Open Database"}, "ground_state": {"method": "r²SCAN", "program": "our DFT code", "energy_above_hull_meV_per_atom": 2, "magnetic_order": "none"}, "notes_on_the_results": {"notes": ["VASP then ran HSE06 on three of the defect's structures and on the perfect cell, with the atoms held. Those are the states that were stable in r²SCAN or might become so, and the hybrid hasn't tested any other charge. The valence-band top is the perfect cell's highest level, moved by r²SCAN's step from its k-point to the true top, and the gap of 5.7 eV is HSE06's by our DFT code.", "As the Fermi level rises through the gap, the defect's charge goes from +1 to 0, then −1. (+1/0) lies 3.12 eV above the valence-band top and 2.58 eV below the conduction-band bottom. (0/−1) lies 4.08 eV above the valence-band top and 1.61 eV below the conduction-band bottom.", "Counting from the valence-band top, the study from r²SCAN's energies, in the same gap, has (+1/0) at 3.02 eV; (0/−1) at 4.09 eV.", "At a charge of +1, one O atom nearby moves 1.4 Å towards the site, and then has 1 C at 1.24 Å. At a charge of 0, with one unpaired electron and 90% of the atoms' spin on three C and three O, one O atom nearby moves 1.3 Å towards the site, and then has 1 C at 1.30 Å. At a charge of −1, one O atom nearby moves 1.2 Å towards the site, and then has 1 C at 1.35 Å.", "The study in r²SCAN has these doubts, which the hybrid hasn't tested. With the Fermi level at the valence-band top, O on N's site and a distant vacancy of O together cost 1.1 eV less, so there this vacancy may turn into such a pair.", "HSE06 often makes so wide a gap too narrow, by a few tenths of an eV or, in the widest, by over 2 eV, so levels may lie further from one edge or both than is given, and one just inside the true gap may be missed."]}, "run_times": {"this_property": ["Our DFT code, r²SCAN single point (21 atoms, 50 k-points): 9 s on 4 vCPUs (AMD EPYC).", "Our DFT code, HSE06 single point with band energies (21 atoms, 3×3×3 k-mesh, bands at 2 k-points): 35 s on 16 vCPUs (AMD EPYC).", "Our DFT code, r²SCAN single point with band energies (21 atoms, 98 k-points, bands at 4 k-points): 12 s on 4 vCPUs (AMD EPYC).", "Our DFT code, r²SCAN DFPT Γ-point phonons, permittivity and Born charges with their ground state (21 atoms, 50 k-points, further k-points of its own for the field's response): 28 s on 16 vCPUs (AMD EPYC).", "pydefect, finite-size charge corrections, 13 runs: 2 to 4 s each on 4 vCPUs, summing to 36 s.", "Its runs, timed or not, include those on the perfect crystal, and the semilocal search for the defect's structures."]}}